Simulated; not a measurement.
{"formula": "Zn3P2", "space_group": "P4_2/nmc", "property": "sound and Debye temperature", "units": {"Debye temperature": "K", "longitudinal speed of sound": "km/s", "transverse speed of sound": "km/s"}, "notes": ["The starting structure is a measured one from the Crystallography Open Database, with 40 atoms in the primitive cell.", "A method without structure_from relaxed the crystal itself. Its time sums all of its runs on this crystal, with any search of magnetic orders. A method with structure_from starts from that ground state, whose runs its time leaves out, and so does one with relaxed_again_from, which then relaxes the crystal by its own method. Runs on elements and free atoms, which many crystals share, are mostly left out too. Machines differ, so like runs' times can differ severalfold. K-points are counted before symmetry."], "calculated": {"GGAs": [{"method": "PBE, from the elastic constants", "program": "our DFT code", "structure_from": "PBE", "calculation": "Christoffel's equation for sound", "values": {"longitudinal speed of sound": 4.9, "transverse speed of sound": 2.72, "Debye temperature": 338}, "vCPU_hours": 7.8, "longest_run": "Our DFT code, PBE relaxation in a fixed cell for the elastic constants (40 atoms, 486 k-points, 5 steps): 11 min on 16 vCPUs (AMD EPYC)"}, {"method": "revPBE, from the elastic constants", "program": "our DFT code", "structure_from": "revPBE", "calculation": "Christoffel's equation for sound", "values": {"longitudinal speed of sound": 4.83, "transverse speed of sound": 2.74, "Debye temperature": 337}, "vCPU_hours": 15, "longest_run": "Our DFT code, revPBE relaxation in a fixed cell for the elastic constants (40 atoms, 486 k-points, 7 steps): 30 min on 16 vCPUs (AMD EPYC)"}, {"method": "RPBE, from the elastic constants", "program": "our DFT code", "structure_from": "RPBE", "calculation": "Christoffel's equation for sound", "values": {"longitudinal speed of sound": 4.8, "transverse speed of sound": 2.74, "Debye temperature": 336}, "vCPU_hours": 8.1, "longest_run": "Our DFT code, RPBE relaxation in a fixed cell for the elastic constants (40 atoms, 486 k-points, 7 steps): 11 min on 16 vCPUs (AMD EPYC)"}], "GGAs with dispersion forces": [{"method": "BEEF-vdW, from the elastic constants", "program": "VASP 6.6.1", "structure_from": "BEEF-vdW", "calculation": "Christoffel's equation for sound", "values": {"longitudinal speed of sound": 4.69, "transverse speed of sound": 2.68, "Debye temperature": 329}}, {"method": "optB88-vdW, from the elastic constants", "program": "VASP 6.6.1", "structure_from": "optB88-vdW", "calculation": "Christoffel's equation for sound", "values": {"longitudinal speed of sound": 4.78, "transverse speed of sound": 2.56, "Debye temperature": 317}}], "meta-GGAs": [{"method": "LAK, from the elastic constants", "program": "VASP 6.6.1", "structure_from": "LAK", "calculation": "Christoffel's equation for sound", "caution": "Some of these results are doubtful; see the notes after them.", "values": {"longitudinal speed of sound": 5.29, "transverse speed of sound": 2.99, "Debye temperature": 370}, "notes_on_the_results": {"notes": ["The constants are rough, as a strained cell's atoms didn't fully settle."]}}, {"method": "r²SCAN+D3, from the elastic constants", "program": "our DFT code", "structure_from": "r²SCAN+D3", "calculation": "Christoffel's equation for sound", "values": {"longitudinal speed of sound": 5.25, "transverse speed of sound": 2.91, "Debye temperature": 367}, "vCPU_hours": 3.5, "longest_run": "Our DFT code, r²SCAN+D3 relaxation in a fixed cell for the elastic constants (40 atoms, 72 k-points, 8 steps): 4.7 min on 16 vCPUs (AMD EPYC)"}, {"method": "r²SCAN+D4, from the elastic constants", "program": "our DFT code", "structure_from": "r²SCAN+D4", "calculation": "Christoffel's equation for sound", "values": {"longitudinal speed of sound": 5.23, "transverse speed of sound": 2.91, "Debye temperature": 366}, "vCPU_hours": 4.8, "longest_run": "Our DFT code, r²SCAN+D4 relaxation in a fixed cell for the elastic constants (40 atoms, 72 k-points, 7 steps): 7.5 min on 16 vCPUs (Intel Xeon)"}, {"method": "r²SCAN+rVV10, from the elastic constants", "program": "our DFT code", "structure_from": "r²SCAN+rVV10", "calculation": "Christoffel's equation for sound", "values": {"longitudinal speed of sound": 5.22, "transverse speed of sound": 2.88, "Debye temperature": 363}, "vCPU_hours": 4.0, "longest_run": "Our DFT code, r²SCAN+rVV10 relaxation in a fixed cell for the elastic constants (40 atoms, 72 k-points, 7 steps): 6.6 min on 16 vCPUs (Intel Xeon)"}, {"method": "r²SCAN, from the elastic constants", "program": "our DFT code", "structure_from": "r²SCAN", "calculation": "Christoffel's equation for sound", "values": {"longitudinal speed of sound": 5.19, "transverse speed of sound": 2.9, "Debye temperature": 363}, "vCPU_hours": 2.6, "longest_run": "Our DFT code, r²SCAN relaxation in a fixed cell for the elastic constants (40 atoms, 72 k-points, 6 steps): 2.7 min on 16 vCPUs (AMD EPYC)"}, {"method": "SCAN, from the elastic constants", "program": "VASP 6.6.1", "structure_from": "SCAN", "calculation": "Christoffel's equation for sound", "caution": "Some of these results are doubtful; see the notes after them.", "values": {"longitudinal speed of sound": 5.24, "transverse speed of sound": 2.88, "Debye temperature": 363}, "notes_on_the_results": {"notes": ["The constants are rough, as a strained cell's atoms didn't fully settle."]}}], "hybrid functionals": [{"method": "HSE06, from the polycrystal's moduli", "program": "our DFT code", "structure_from": "HSE06", "calculation": "small strains in HSE06", "notes": ["Our DFT code strained the relaxed crystal in HSE06. Its stresses are corrected for a coarse k-mesh by runs of r²SCAN."], "values": {"Debye temperature": 362}, "vCPU_hours": 16, "longest_run": "Our DFT code, HSE06 relaxation in a fixed cell for the elastic constants (40 atoms, 4 k-points, 10 steps): 21 min on 16 vCPUs (AMD EPYC)"}, {"method": "PBE0, from the polycrystal's moduli", "program": "our DFT code", "structure_from": "PBE0", "calculation": "small strains in a hybrid", "notes": ["Our DFT code strained the relaxed crystal in PBE0. Its stresses are corrected for a coarse k-mesh by runs of r²SCAN."], "values": {"Debye temperature": 364}, "vCPU_hours": 14, "longest_run": "Our DFT code, PBE0 relaxation in a fixed cell for the elastic constants (40 atoms, 4 k-points, 6 steps): 13 min on 16 vCPUs (AMD EPYC)"}, {"method": "r²SCAN0, from the polycrystal's moduli", "program": "our DFT code", "structure_from": "r²SCAN0", "calculation": "small strains in a hybrid", "notes": ["Our DFT code strained the relaxed crystal in r²SCAN0. Its stresses are corrected for a coarse k-mesh by runs of r²SCAN."], "values": {"Debye temperature": 380}, "vCPU_hours": 17, "longest_run": "Our DFT code, r²SCAN0 relaxation in a fixed cell for the elastic constants (40 atoms, 4 k-points, 8 steps): 18 min on 16 vCPUs (AMD EPYC)"}]}, "without_a_value": [{"methods": ["small strains in a hybrid, on HSEsol in our DFT code"], "why": "It ran, and gave no value of this that we count. Its report says: Stiffness: a strain of about 1% moves atoms by up to 0.24 Å, too far for the stresses to be taken as linear in it, so there are no reliable elastic constants."}, {"methods": ["small strains in a hybrid, on B3LYP in our DFT code"], "why": "It ran, and gave no value of this that we count. Its report says: There are no elastic constants in B3LYP. The strained cells are first relaxed in r²SCAN, from the hybrid's structure. There a strain of about 1% moves atoms by up to 0.19 Å, too far for the stresses to be taken as linear in it. So in that functional, and at that lattice, the crystal is very soft along that motion, or unstable."}, {"methods": ["small strains in a hybrid, on r²SCANh in our DFT code", "Christoffel's equation for sound, on PBEsol in our DFT code", "Christoffel's equation for sound, on vdW-DF3-opt2 in VASP"], "why": "It ran, and gave no value of this that we count. Its report says: Stiffness: a strain of about 1% moves atoms by up to 0.18 Å, too far for the stresses to be taken as linear in it, so there are no reliable elastic constants."}, {"methods": ["small strains in HSE06, on HSE06+D3 in our DFT code", "Christoffel's equation for sound, on LDA in our DFT code", "Christoffel's equation for sound, on revPBE+D3 in our DFT code"], "why": "It ran, and gave no value of this that we count. Its report says: Stiffness: a strain of about 1% moves atoms by up to 0.25 Å, too far for the stresses to be taken as linear in it, so there are no reliable elastic constants."}, {"methods": ["Christoffel's equation for sound, on BLYP in our DFT code"], "why": "It ran, and gave no value of this that we count. Its report says: Stiffness: a strain of about 1% moves atoms by up to 0.33 Å, too far for the stresses to be taken as linear in it, so there are no reliable elastic constants."}, {"methods": ["Christoffel's equation for sound, on vdW-DF2 in VASP"], "why": "It ran, and gave no value of this that we count. Its report says: Stiffness: a strain of about 1% moves atoms by up to 0.38 Å, too far for the stresses to be taken as linear in it, so there are no reliable elastic constants."}, {"methods": ["Christoffel's equation for sound, on rev-vdW-DF2 in VASP", "Christoffel's equation for sound, on optB86b-vdW in VASP", "Christoffel's equation for sound, on PBE+D3 in our DFT code"], "why": "It ran, and gave no value of this that we count. Its report says: Stiffness: a strain of about 1% moves atoms by up to 0.17 Å, too far for the stresses to be taken as linear in it, so there are no reliable elastic constants."}, {"methods": ["Christoffel's equation for sound, on vdW-DF-cx in VASP", "Christoffel's equation for sound, on rVV10 in VASP"], "why": "It ran, and gave no value of this that we count. Its report says: Stiffness: a strain of about 1% moves atoms by up to 0.20 Å, too far for the stresses to be taken as linear in it, so there are no reliable elastic constants."}, {"methods": ["Christoffel's equation for sound, on r²SCAN in VASP"], "why": "It ran, and gave no value of this that we count. Its report says: Sound, from the elastic constants by VASP's r²SCAN: not settled. Two cells with opposite strains lie on average 0.08 meV per atom lower than they would if their stress were linear in the strain, so the stresses give no reliable elastic constants. That happens where the atoms are about to shift off their places, and any strain of that kind tips them."}, {"methods": ["Christoffel's equation for sound, on revTPSS in VASP", "Christoffel's equation for sound, on MS2 in VASP"], "why": "It ran, and gave no value of this that we count. Its report says: Stiffness: a strain of about 1% moves atoms by up to 0.22 Å, too far for the stresses to be taken as linear in it, so there are no reliable elastic constants."}, {"methods": ["Christoffel's equation for sound, on OFR2 in VASP"], "why": "It ran, and gave no value of this that we count. Its report says: Sound, from the elastic constants by VASP's OFR2: not settled, since a strained cell's calculation failed."}]}